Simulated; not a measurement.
{"formula": "Th6TcIn2", "space_group": "P-62m", "property": "electric field gradients and quadrupole couplings", "method": {"name": "r²SCAN", "program": "dft", "known_error": "In our tests on 74 crystals, 83 quadrupole couplings of various elements lay typically 10% from the measured ones, and within 25% four times in five, though small ones can be far off."}, "notes": ["The gradients are for atoms at rest. Vzz is the tensor's principal value of largest size. A coupling is the size of eQVzz/h, for the isotope's tabulated quadrupole moment Q (Stone, IAEA, INDC(NDS)-0833, 2021). A site's number counts its element's sites in the structure's order.", "Spin–orbit coupling is left out, which can move the gradients at and beside Th and In. In our tests it moved some heavy elements' by next to nothing, and Bi's in Bi₂Se₃ by over half.", "We haven't compared a gradient at Th1 and Th2 with measurement, so the known error doesn't cover it."], "caution": "Some of these results are doubtful; see the notes after them.", "values": {"sites": {"Th1": {"Vzz_1e21_V_per_m2": 19.3, "asymmetry": 0.15, "isotope": "229Th", "quadrupole_coupling_size_MHz": 1455, "highest_NQR_line_MHz": 435}, "Th2": {"Vzz_1e21_V_per_m2": 17.7, "asymmetry": 0.72, "isotope": "229Th", "quadrupole_coupling_size_MHz": 1331, "highest_NQR_line_MHz": 369}, "Tc": {"Vzz_1e21_V_per_m2": 8.12, "asymmetry": 0.0, "isotope": "99Tc", "quadrupole_coupling_size_MHz": 25.3, "highest_NQR_line_MHz": 4.22}, "In": {"Vzz_1e21_V_per_m2": 13.1, "asymmetry": 0.0, "Vzz_axis": "along c", "isotope": "115In", "quadrupole_coupling_size_MHz": 245, "highest_NQR_line_MHz": 40.9}}}, "structure": {"cell": {"a": 8.891, "c": 3.819}, "sites": [["Th", "3f", 0.3942, 0, 0], ["Th", "3g", 0.7567, 0, 0.5], ["Tc", "1a", 0, 0, 0], ["In", "2d", "1/3", "2/3", 0.5]], "relaxed_in": "r²SCAN", "starting_structure": "a calculated one from the Open Quantum Materials Database"}, "ground_state": {"method": "r²SCAN", "program": "dft", "energy_above_hull_meV_per_atom": 0, "magnetic_order": "none"}, "notes_on_the_results": {"notes": ["By Löwdin's projections, In's p orbital along the axis of Vzz holds 0.66 electrons, and the two across it 0.80 each on average. These counts move charge from anions to cations, so they compare only between sites with like neighbours, and to about 0.03 electron. In our tests an imbalance of under 0.2 electron followed the gradient poorly.", "At Th1, Th2 and Tc, a coarser mesh of k-points may change the gradient by up to a quarter, or by 0.04 × 10²¹ V/m² where it is small."]}, "run_times": {"this_property": ["r²SCAN single point with electric field gradients (9 atoms, 1,701 k-points): 41 s on 16 vCPUs (Intel Xeon).", "r²SCAN single point with electric field gradients (9 atoms, 833 k-points): 68 s on 4 vCPUs (Intel Xeon).", "r²SCAN single point (9 atoms, 468 k-points): 70 s on 4 vCPUs (Intel Xeon).", "Together these used 20 vCPU-minutes."]}}